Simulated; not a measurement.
{"material": "amorphous SiO₂/largely crystalline HfO₂ with an oxide layer of 75% Mo and 25% In", "family": "dipole layers between amorphous silica and largely crystalline hafnia", "design": {"dopant": "Mo", "codopant": "In", "share": 25}, "added_cations_1e14_per_cm2": {"In": 1.81, "Mo": 5.44}, "method": "Learned potentials made this structure. NEP89 quenched the two films, and PET-MAD relaxed them, and then, with every mass set to 25 u, melted the middle of the stack at 5000 K, held it at 3200 K for 4.5 ps, cooled it to 1400 K in 9 ps and then to 100 K, and relaxed it. r²SCAN at 500 eV (PAW, Γ point, dipole correction) then relaxed it for up to 12 steps, towards 0.12 eV/Å. Atoms tagged 0 stayed where the potentials put them, and those tagged 2 moved as one body. The undoped stacks' and crystalline oxides' values were calculated beforehand in the DFT code, with the same PAW files. A threshold shift is the vacuum step of a blank, which is the same stack with a layer of HfO₂, less this stack's.", "check_against_measurements": "This method missed its check: for six elements, differences between mean shifts were 0.32 V off, where 0.25 was allowed and predicting no change gives 0.44. That supports a large change's direction, and not its size. The other quantities are unchecked. No measured shift was compared for In. No measured shift was compared for Mo.", "limits": "There is no silicon channel, gate metal or fixed charge, and the layer was put at the interface by hand. The potentials have no explicit long-range electrostatics. PET-MAD's energies favour large dipoles more than r²SCAN's do, so it probably exaggerates differences between layers. The slab's free faces can set its gap. The melt's height is fixed by an assumed volume for each oxide, which the added thickness mostly repeats.", "note": "This is one small glass. Its step scatters from glass to glass by 0.6 to 1.2 V, depending on the layer, so only the mean of many is a prediction. A state's shares are as the DFT code divides it among the atoms, and another division would give other shares.", "zero_of_the_shifts": "The blank only adds HfO₂ to HfO₂, which should shift nothing, yet its vacuum step lies 0.26 ± 0.05 V from that of the stack with no layer, for an unknown cause. So the zero of these shifts is unsure by about that much, and those from the blank were mostly more negative than the measured ones.", "threshold_shift_of_all_cells_V": {"mean": -0.289, "standard_error": 0.073, "cells": 125, "mean_from_the_stack_with_no_layer": -0.028}, "r2SCAN": {"vacuum_step_hafnia_less_silica_eV": 0.053, "slab_gap_eV": 1.57, "highest_filled_state_shares": {"O": 0.95, "Si": 0.0, "Hf": 0.03, "Mo": 0.02, "In": 0.0}, "lowest_empty_state_shares": {"O": 0.34, "Si": 0.0, "Hf": 0.04, "Mo": 0.62, "In": 0.01}, "threshold_shift_V": -1.019, "largest_force_left_eV_per_angstrom": 0.082, "dopants": {"In": {"effective_coordination_number": 3.99, "oxygen_bond_angstrom": 2.085, "share_of_its_oxygens_on_Si": 0.29, "share_of_its_oxygens_on_Hf": 0.43}, "Mo": {"effective_coordination_number": 4.19, "oxygen_bond_angstrom": 1.815, "share_of_its_oxygens_on_Si": 0.08, "share_of_its_oxygens_on_Hf": 0.58}}, "Si_O_Si_bridges": 46, "oxygens_on_one_Si": 4, "O_O_bonds": 0}, "HSE06_on_that_structure": {"vacuum_step_hafnia_less_silica_eV": 0.042, "slab_gap_eV": 2.633}, "structure_from_the_learned_potentials": {"cell_angstrom": [10.5, 10.5, 30.0], "elements": "O Si Si Si O O O Si O O O O O O O Si O O Si Si O O Si O O Si O O Si O Si O Si O Si O O O Si O O O O O Si Si O O O Si O O O O Si O O Si O O O O O Si O Si O Si Si Si O O O O Hf O O O Hf Hf O Hf O Hf Hf O O Hf O O O O Hf O O O O Hf Hf O O O Hf O O Hf O O O O Hf O Hf Hf O O Hf Hf Hf O O O O O O O O O Hf O O Hf Hf Hf Hf O O O O Hf O O O O O Mo O Mo Mo O O O Mo O O O O Mo In O In O O O O O O O O O O Mo O", "tags": "00010101100101010011101101110001011110000001000010010101011110101100010112121211111222221212111212222222112122211212121121221211112122121122211111111111111111111111111111111", "positions_angstrom": [[7.743, 0.365, 5.38], [9.655, 6.299, 7.999], [7.18, 1.645, 6.255], [8.255, 7.183, 10.719], [1.966, 5.513, 5.582], [1.091, 2.704, 10.696], [10.245, 7.582, 7.214], [2.657, 9.388, 10.107], [2.442, 0.467, 10.525], [6.762, 8.245, 5.186], [7.498, 1.3, 7.833], [10.244, 0.563, 10.623], [8.402, 5.485, 7.348], [6.109, 9.433, 12.093], [0.429, 5.288, 7.92], [9.808, 0.624, 12.205], [3.124, 0.401, 6.607], [3.268, 7.054, 7.344], [0.175, 8.512, 11.872], [3.411, 5.229, 10.405], [4.204, 4.69, 11.722], [9.973, 4.476, 5.629], [4.366, 5.799, 12.959], [9.221, 8.44, 11.169], [5.882, 6.712, 7.173], [1.531, 5.919, 12.455], [6.749, 7.703, 10.284], [7.165, 10.45, 9.973], [1.796, 0.036, 7.476], [5.55, 1.588, 6.056], [4.544, 6.226, 7.931], [1.491, 8.614, 10.95], [3.195, 3.532, 8.023], [9.104, 6.605, 9.468], [1.131, 2.928, 12.301], [8.0, 4.995, 15.02], [0.809, 4.469, 12.641], [1.057, 1.199, 8.371], [6.973, 10.341, 8.382], [4.412, 6.795, 5.046], [4.245, 4.676, 7.549], [9.366, 8.758, 5.194], [4.045, 2.17, 8.132], [2.895, 3.99, 9.532], [7.913, 9.271, 5.775], [8.308, 4.665, 5.951], [7.144, 5.593, 5.147], [2.264, 9.379, 8.522], [2.656, 2.54, 12.83], [2.872, 6.86, 5.767], [5.365, 10.351, 8.024], [4.409, 6.22, 9.552], [7.734, 9.245, 7.424], [4.153, 8.849, 10.432], [6.051, 6.814, 5.561], [10.495, 1.929, 12.909], [7.751, 3.126, 5.925], [6.823, 0.258, 11.524], [8.249, 7.926, 17.702], [5.034, 7.052, 12.187], [10.488, 9.789, 12.869], [1.903, 3.441, 7.011], [8.171, 6.175, 11.96], [0.908, 4.65, 6.488], [0.366, 7.085, 12.734], [5.475, 8.213, 11.204], [0.64, 10.018, 6.505], [0.274, 8.526, 6.014], [4.538, 0.976, 7.174], [1.087, 1.25, 9.997], [1.712, 7.989, 5.376], [8.187, 0.679, 12.299], [9.623, 6.942, 15.87], [2.149, 5.805, 23.132], [9.888, 2.358, 20.769], [10.122, 2.31, 22.926], [8.686, 0.694, 20.935], [2.15, 9.306, 23.135], [4.633, 2.272, 20.861], [4.553, 5.843, 20.88], [5.931, 5.718, 19.439], [9.823, 5.788, 20.804], [5.259, 8.305, 19.03], [3.616, 9.304, 24.533], [6.28, 0.561, 23.431], [7.396, 2.312, 23.133], [4.868, 5.81, 22.949], [6.28, 7.559, 23.431], [3.576, 8.1, 17.13], [4.911, 0.558, 24.905], [3.436, 7.589, 21.139], [7.726, 4.061, 24.95], [9.574, 9.341, 20.865], [6.024, 4.006, 21.318], [0.769, 4.059, 21.285], [7.393, 9.311, 23.136], [5.187, 5.206, 14.151], [3.616, 2.304, 24.533], [8.873, 2.309, 24.514], [10.165, 7.56, 24.88], [7.724, 0.562, 24.948], [10.121, 5.808, 22.926], [3.615, 5.804, 24.531], [4.868, 9.31, 22.95], [0.648, 5.735, 19.314], [2.122, 0.778, 19.545], [2.468, 7.554, 24.949], [7.66, 9.43, 19.871], [2.468, 4.054, 24.949], [4.911, 7.556, 24.906], [1.036, 0.554, 23.414], [5.993, 7.59, 21.338], [1.984, 7.446, 19.667], [1.036, 4.054, 23.411], [1.159, 5.32, 15.139], [2.467, 0.554, 24.954], [7.17, 4.055, 19.589], [8.873, 5.808, 24.513], [2.076, 4.063, 19.647], [3.502, 4.064, 21.13], [10.166, 4.056, 24.882], [8.385, 5.758, 19.045], [10.163, 0.559, 24.881], [4.911, 4.058, 24.907], [5.61, 9.702, 16.398], [4.869, 2.311, 22.95], [6.005, 0.573, 21.322], [2.132, 4.345, 17.475], [4.612, 9.348, 20.797], [1.109, 7.305, 17.376], [2.15, 2.303, 23.135], [7.055, 7.476, 19.574], [1.035, 7.555, 23.411], [8.872, 9.309, 24.513], [8.175, 5.743, 16.956], [7.395, 5.81, 23.134], [6.258, 6.668, 16.504], [8.722, 4.104, 20.992], [7.726, 7.559, 24.948], [6.28, 4.06, 23.432], [10.121, 9.309, 22.926], [2.845, 9.299, 19.42], [0.683, 0.43, 21.096], [7.386, 8.125, 14.398], [3.267, 2.402, 19.305], [7.227, 0.814, 19.445], [4.578, 7.906, 14.558], [5.967, 8.11, 15.472], [4.331, 1.741, 13.083], [10.07, 9.712, 16.259], [2.825, 6.168, 13.366], [6.944, 4.138, 17.339], [0.911, 5.414, 16.804], [8.427, 2.363, 19.27], [3.926, 0.201, 13.56], [0.759, 2.357, 19.303], [5.683, 1.456, 11.8], [4.222, 9.578, 17.71], [8.75, 6.512, 13.865], [0.715, 7.585, 21.232], [6.156, 4.063, 15.455], [5.157, 2.424, 14.475], [7.512, 0.451, 17.831], [10.474, 8.994, 18.981], [6.014, 2.373, 19.361], [3.397, 0.607, 21.127], [8.683, 7.47, 20.935], [2.068, 6.0, 10.917], [3.144, 5.841, 19.371], [5.152, 0.134, 19.099], [2.922, 0.294, 17.512], [9.981, 8.372, 17.251], [9.879, 4.557, 17.105]]}, "structure_after_r2SCAN": {"cell_angstrom": [10.5, 10.5, 30.0], "elements": "O Si Si Si O O O Si O O O O O O O Si O O Si Si O O Si O O Si O O Si O Si O Si O Si O O O Si O O O O O Si Si O O O Si O O O O Si O O Si O O O O O Si O Si O Si Si Si O O O O Hf O O O Hf Hf O Hf O Hf Hf O O Hf O O O O Hf O O O O Hf Hf O O O Hf O O Hf O O O O Hf O Hf Hf O O Hf Hf Hf O O O O O O O O O Hf O O Hf Hf Hf Hf O O O O Hf O O O O O Mo O Mo Mo O O O Mo O O O O Mo In O In O O O O O O O O O O Mo O", "tags": "00010101100101010011101101110001011110000001000010010101011110101100010112121211111222221212111212222222112122211212121121221211112122121122211111111111111111111111111111111", "positions_angstrom": [[7.743, 0.365, 5.38], [9.655, 6.299, 7.999], [7.18, 1.645, 6.255], [8.28, 7.201, 10.726], [1.966, 5.513, 5.582], [1.103, 2.717, 10.7], [10.245, 7.582, 7.214], [2.672, 9.398, 10.11], [2.459, 0.481, 10.511], [6.762, 8.245, 5.186], [7.498, 1.3, 7.833], [10.258, 0.577, 10.623], [8.402, 5.485, 7.348], [6.143, 9.425, 12.093], [0.429, 5.288, 7.92], [9.82, 0.634, 12.206], [3.124, 0.401, 6.607], [3.268, 7.054, 7.344], [0.192, 8.518, 11.875], [3.382, 5.241, 10.394], [4.162, 4.708, 11.711], [9.973, 4.476, 5.629], [4.353, 5.827, 12.938], [9.263, 8.458, 11.119], [5.882, 6.712, 7.173], [1.526, 5.939, 12.451], [6.776, 7.718, 10.267], [7.16, 10.463, 9.969], [1.796, 0.036, 7.476], [5.55, 1.588, 6.056], [4.544, 6.226, 7.931], [1.519, 8.627, 10.962], [3.195, 3.532, 8.023], [9.106, 6.588, 9.469], [1.146, 2.935, 12.309], [7.978, 4.928, 15.029], [0.843, 4.475, 12.66], [1.057, 1.199, 8.371], [6.973, 10.341, 8.382], [4.412, 6.795, 5.046], [4.245, 4.676, 7.549], [9.366, 8.758, 5.194], [4.045, 2.17, 8.132], [2.882, 3.997, 9.519], [7.913, 9.271, 5.775], [8.308, 4.665, 5.951], [7.144, 5.593, 5.147], [2.264, 9.379, 8.522], [2.666, 2.526, 12.822], [2.872, 6.86, 5.767], [5.365, 10.351, 8.024], [4.388, 6.23, 9.544], [7.734, 9.245, 7.424], [4.174, 8.866, 10.428], [6.051, 6.814, 5.561], [10.504, 1.939, 12.907], [7.751, 3.126, 5.925], [6.831, 0.266, 11.53], [8.236, 7.765, 17.765], [5.07, 7.032, 12.14], [10.492, 9.795, 12.863], [1.903, 3.441, 7.011], [8.192, 6.232, 11.994], [0.908, 4.65, 6.488], [0.37, 7.098, 12.728], [5.5, 8.221, 11.192], [0.64, 10.018, 6.505], [0.274, 8.526, 6.014], [4.538, 0.976, 7.174], [1.096, 1.264, 10.001], [1.712, 7.989, 5.376], [8.2, 0.685, 12.29], [9.651, 6.842, 15.926], [1.977, 5.632, 23.185], [9.74, 2.187, 20.814], [9.95, 2.136, 22.979], [8.518, 0.529, 20.977], [1.978, 9.132, 23.188], [4.509, 2.101, 20.904], [4.43, 5.668, 20.93], [5.82, 5.555, 19.486], [9.693, 5.613, 20.856], [5.084, 8.095, 19.068], [3.444, 9.131, 24.586], [6.108, 0.388, 23.484], [7.224, 2.139, 23.186], [4.696, 5.637, 23.002], [6.108, 7.386, 23.484], [3.704, 7.981, 16.878], [4.739, 0.385, 24.958], [3.302, 7.434, 21.217], [7.554, 3.888, 25.002], [9.433, 9.174, 20.933], [5.87, 3.847, 21.356], [0.617, 3.888, 21.325], [7.221, 9.138, 23.189], [5.145, 5.179, 14.113], [3.444, 2.13, 24.586], [8.701, 2.136, 24.566], [9.993, 7.386, 24.933], [7.552, 0.389, 25.001], [9.949, 5.635, 22.979], [3.443, 5.631, 24.584], [4.696, 9.136, 23.002], [0.54, 5.581, 19.373], [1.98, 0.589, 19.567], [2.296, 7.38, 25.002], [7.536, 9.239, 19.912], [2.296, 3.881, 25.002], [4.739, 7.382, 24.959], [0.864, 0.381, 23.467], [5.86, 7.427, 21.371], [1.868, 7.281, 19.769], [0.864, 3.881, 23.464], [1.259, 5.279, 15.2], [2.295, 0.381, 25.007], [7.053, 3.883, 19.638], [8.701, 5.635, 24.566], [1.946, 3.884, 19.702], [3.357, 3.887, 21.173], [9.994, 3.883, 24.934], [8.287, 5.587, 19.096], [9.991, 0.386, 24.934], [4.739, 3.885, 24.96], [5.646, 9.619, 16.496], [4.697, 2.138, 23.003], [5.838, 0.388, 21.374], [2.079, 4.215, 17.534], [4.505, 9.171, 20.853], [1.116, 7.208, 17.484], [1.978, 2.13, 23.188], [6.948, 7.296, 19.624], [0.863, 7.382, 23.464], [8.7, 9.136, 24.566], [8.179, 5.619, 17.016], [7.223, 5.636, 23.187], [6.253, 6.536, 16.476], [8.575, 3.942, 21.058], [7.554, 7.386, 25.001], [6.108, 3.887, 23.485], [9.949, 9.136, 22.979], [2.774, 9.089, 19.391], [0.536, 0.254, 21.142], [7.439, 8.139, 14.539], [3.135, 2.213, 19.35], [7.125, 0.617, 19.452], [4.681, 7.937, 14.461], [5.956, 8.069, 15.543], [4.337, 1.73, 13.097], [10.043, 9.613, 16.33], [2.826, 6.244, 13.332], [6.918, 4.032, 17.358], [0.922, 5.34, 16.85], [8.311, 2.215, 19.312], [3.949, 0.192, 13.59], [0.633, 2.179, 19.355], [5.69, 1.452, 11.809], [4.162, 9.378, 17.771], [8.688, 6.506, 13.942], [0.556, 7.43, 21.292], [6.086, 4.138, 15.502], [5.142, 2.432, 14.478], [7.59, 0.258, 17.886], [10.386, 8.899, 19.041], [5.904, 2.208, 19.41], [3.276, 0.396, 21.101], [8.542, 7.292, 20.989], [2.034, 6.002, 10.896], [3.027, 5.684, 19.44], [5.218, -0.053, 19.054], [2.864, 0.096, 17.564], [9.959, 8.266, 17.312], [9.878, 4.48, 17.113]]}, "run_times": ["melt and quench of 2 cells with the learned potential PET-MAD, 64 runs (173 atoms): 3,303 to 6,552 s each on 4 vCPUs (AMD EPYC).", "r²SCAN relaxation, 128 runs (173 atoms): 122 to 1,024 s each on 16 vCPUs (AMD EPYC, Intel Xeon).", "HSE06 single point, 3 runs (173 atoms): 577 to 1,211 s each on 16 vCPUs (AMD EPYC, Intel Xeon)."]}